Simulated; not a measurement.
{"formula": "Li6AgF12", "space_group": "R-3", "property": "band gap", "method": {"name": "HSE06, without phonons or spin–orbit coupling", "program": "dft", "known_error": "We have no test on such magnets, and in our tests on 44 magnetic insulators of 3d metals HSE06 missed the measured gap by 0.7 eV on average."}, "notes": ["The least direct gap is taken within one spin.", "HSE06's band edges were sought on its k-mesh, at points where the ground state's bands lie at or near their edges, and where its own levels pointed to a narrower gap. So a place that symmetry doesn't fix is usually taken from those bands, and is only rough.", "Coordinates of k are in the reciprocal axes of the conventional cell.", "The remaining notes are on the crystal's structure and ground state.", "Without a U, r²SCAN can turn an insulating oxide or halide with moments into a metal.", "r²SCAN can give a metal moments that are too large, or that the real one lacks, and can choose the wrong order."], "structure": {"cell": {"a": 8.822, "c": 8.742}, "sites": [["Li", "18f", 0.008, 0.2278, 0.6206], ["Ag", "3a", 0, 0, 0], ["F", "18f", -0.0006, 0.8228, 0.1249], ["F", "18f", 0.0083, 0.2122, 0.3914]], "relaxed_in": "r²SCAN", "starting_structure": "a calculated one from the Alexandria database"}, "values": {"band_gap_eV": 0.29, "gap_type": "indirect", "valence_top_at": "zone-boundary point k = (0, 1, 0.5)", "conduction_bottom_at": "near k = (0, 0, 1)", "least_direct_gap_eV": 0.33, "least_direct_gap_at": "zone-boundary point k = (0.5, 0.5, 0)", "sizes_of_the_largest_moments_within_atomic_spheres_μB": {"F": 0.16}}, "ground_state": {"method": "r²SCAN", "program": "dft", "energy_above_hull_meV_per_atom": 75, "band_gap_eV": 0.0, "magnetic_order": "ferromagnetic", "kind_of_order_is_decided_in_this_method": false}, "notes_on_the_results": {"notes": ["Both edges belong to the minority spin.", "The remaining notes are on the crystal's structure and ground state.", "The ground state's Fermi level lies about 0.1 eV below a gap of about 0.9 eV, with 1 hole between them for every 19 atoms."]}, "run_times": {"this_property": ["HSE06 single point with band energies, 2 runs (19 atoms, 81 k-points, spin-polarised): 36 s (bands at 9 k-points) and 89 s (bands at 6 k-points) on 16 vCPUs.", "PBEsol+U single point (19 atoms, 3×3×3 k-mesh, spin-polarised): 3 s on 4 vCPUs (AMD EPYC).", "HSE06 single point (19 atoms, 81 k-points, spin-polarised): 38 s on 16 vCPUs (Intel Xeon).", "Together these used 44 vCPU-minutes."]}}